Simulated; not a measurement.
{"formula": "Sn3Ge", "space_group": "P-4m2", "property": "shifts of the vibrations at Γ with pressure", "method": {"name": "harmonic modes at Γ, from force constants by perturbation theory in r²SCAN, in cells with 2% less and more volume, with the shape and atoms relaxed", "program": "The DFT code, with our own scripts for the modes and their slopes", "known_error": "In our only test on a metal, Sb, the slope was nearly twice the measured one, while in 14 insulators without moments, half of 62 measured slopes, all under 10 cm⁻¹ per GPa, were met within 0.4."}, "notes": ["A Grüneisen parameter is −d ln ν/d ln V, and a slope is that times the frequency over the bulk modulus, both at zero pressure and 0 K.", "Under 50 cm⁻¹ neither a Grüneisen parameter nor a slope counts as a value, since a small error in the forces can change them much.", "In our tests, two codes' Grüneisen parameters differed by up to 0.15 for lines above 170 cm⁻¹, and mostly by up to 0.4 for those from 90 to 150, and none under 90 was compared. For a line near 90 cm⁻¹ that pressure softens fast, they were −5.9 and −4.4.", "The k-points can move a metal's low modes far: in our tests a denser mesh raised one by half in one metal, and made a large imaginary one real in another.", "The values leave out spin–orbit coupling.", "The remaining notes are on the crystal's structure and ground state.", "r²SCAN puts grey tin, the reference for Sn, about 0.1 eV per atom too far below white tin, the metal (against the real difference in Mehl et al., arXiv:2010.07168). So a metal's formation energy can be about 0.1 eV too high for each Sn atom, as our fit to measured intermetallics also finds, with a wide scatter. That changes its energy above the hull only where elemental Sn is a competing phase."], "caution": "Some of these results are doubtful; see the notes after them.", "values": {"highest_mode_slope_cm-1_per_GPa": 5.2, "highest_mode_gruneisen_parameter": 1.17, "least_gruneisen_parameter_of_modes_from_50_cm-1": 1.17, "modes": [{"frequency_cm-1": 47, "symmetry": "E", "allowed_in": "Raman and infrared", "gruneisen_parameter": null, "slope_cm-1_per_GPa": null, "kinetic_energy_and_motion": "Sn 81%, Ge 19%"}, {"frequency_cm-1": 159, "symmetry": "A1", "allowed_in": "Raman", "gruneisen_parameter": 1.2, "slope_cm-1_per_GPa": 4.0, "kinetic_energy_and_motion": "Sn 100%"}, {"frequency_cm-1": 171, "symmetry": "B2", "allowed_in": "Raman and infrared", "gruneisen_parameter": 1.24, "slope_cm-1_per_GPa": 4.5, "kinetic_energy_and_motion": "Sn 77%, Ge 23%"}, {"frequency_cm-1": 189, "symmetry": "E", "allowed_in": "Raman and infrared", "gruneisen_parameter": 1.39, "slope_cm-1_per_GPa": 5.5, "kinetic_energy_and_motion": "Sn 96%"}, {"frequency_cm-1": 213, "symmetry": "E", "allowed_in": "Raman and infrared", "gruneisen_parameter": 1.48, "slope_cm-1_per_GPa": 6.6, "kinetic_energy_and_motion": "Ge 61%, Sn 39%; stretches Sn–Ge"}, {"frequency_cm-1": 213, "symmetry": "B2", "allowed_in": "Raman and infrared", "gruneisen_parameter": 1.17, "slope_cm-1_per_GPa": 5.2, "kinetic_energy_and_motion": "Ge 60%, Sn 40%; stretches Sn–Ge"}], "bulk_modulus_GPa": 48, "percent_change_of_axes_for_1_percent_of_volume": {"a": 0.34, "c": 0.32}}, "structure": {"cell": {"a": 4.486, "c": 6.37}, "sites": [["Sn", "1a", 0, 0, 0], ["Sn", "2g", 0, 0.5, 0.266], ["Ge", "1c", 0.5, 0.5, 0.5]], "relaxed_in": "r²SCAN", "starting_structure": "an ordered model of a disordered alloy, made by putting other elements into a structure from the Materials Project or the Crystallography Open Database and relaxing it with the learned potential PET-OMat"}, "ground_state": {"method": "r²SCAN", "program": "dft", "energy_above_hull_meV_per_atom": 40, "magnetic_order": "none"}, "notes_on_the_results": {"notes": ["If it's really a metal, free electrons largely hide the infrared lines.", "A separate calculation of its harmonic spectrum, by frozen waves, found no imaginary mode at its own wavevectors."]}, "run_times": {"this_property": ["r²SCAN relaxation in a fixed cell, 5 runs (4 atoms, 1,694 k-points): from 8 s (1 step) to 15 s (3 steps) on 16 vCPUs (AMD EPYC), summing to 57 s.", "r²SCAN DFPT Γ-point phonons with their ground state, 3 runs (4 atoms, 1,694 k-points): 5.6 to 7.0 min each on 16 vCPUs (AMD EPYC), summing to 19 min.", "Together these used 5.3 vCPU-hours."]}}